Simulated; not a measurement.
{"formula": "LiPbCrO4", "space_group": "Imma", "property": "magnetic ordering temperature, exchange couplings and magnons", "method": {"name": "r²SCAN linear response, with a classical Monte Carlo", "program": "The DFT code and UppASD 6.0.2"}, "notes": ["The spins are turned slightly, with all the electrons free to relax, and the energy is mapped on E = −Σ J e·e over pairs of unit vectors, so a positive J favours parallel spins.", "The magnons are from linear spin-wave theory without anisotropy.", "The response leaves out the U with which the crystal was relaxed.", "The Curie–Weiss temperature is much rougher than an ordering temperature, and can have the wrong sign where couplings compete.", "A coupling's neighbours are the number of such pairs that an atom of its first site has, on average.", "With the same couplings, quantum spins S would have mean-field and Curie–Weiss temperatures (S + 1)/S times as large as these classical ones.", "The values leave out spin–orbit coupling.", "The remaining notes are on the crystal's structure and ground state.", "In our tests on oxides, the gap in r²SCAN with a U missed measured ones by 0.5 eV on average, and was about as often too wide as too narrow.", "r²SCAN+U can choose the wrong magnetic order, or give one to a crystal that really has none."], "values": {"neel_temperature_K": 93, "mean_field_temperature_K": 121, "curie_weiss_temperature_K": -132, "model_keeps_the_order": true, "magnon_bandwidth_meV": 22, "fastest_magnon_speed_km_per_s": 15, "slowest_magnon_speed_km_per_s": 5.6, "mean_spins_with_what_they_induce_μB": {"Cr": 2.95}, "chief_couplings": [{"pair": "Cr–Cr", "distance_Å": 2.99, "neighbours": 2, "spins": "parallel", "J_meV": -0.3}, {"pair": "Cr–Cr", "distance_Å": 5.45, "neighbours": 4, "spins": "opposed", "J_meV": -4.74}, {"pair": "Cr–Cr", "distance_Å": 5.99, "neighbours": 2, "spins": "parallel", "J_meV": -0.31}, {"pair": "Cr–Cr", "distance_Å": 6.22, "neighbours": 4, "spins": "opposed", "J_meV": -3.5}, {"pair": "Cr–Cr", "distance_Å": 6.22, "neighbours": 4, "spins": "opposed", "J_meV": 0.07}]}, "structure": {"cell": {"a": 5.988, "b": 6.54, "c": 8.726}, "sites": [["Li", "4e", 0, 0.25, 0.6178], ["Pb", "4a", 0, 0, 0], ["Cr", "4c", 0.25, 0.25, 0.25], ["O", "8h", 0, 0.0436, 0.2461], ["O", "8i", 0.2448, 0.25, 0.02]], "relaxed_in": "r²SCAN+U (U = 1 eV on Cr)", "starting_structure": "a calculated one from the Alexandria database"}, "ground_state": {"method": "r²SCAN+U", "program": "dft", "energy_above_hull_meV_per_atom": 104, "magnetic_order": "antiferromagnetic"}, "notes_on_the_results": {"notes": ["In this calculation it is an insulator.", "All of one atom's couplings add up to: Cr +31.3 meV. In such a sum each counts as positive where it favours this order. The model fades them out between 7 and 14 Å, and each sum is of the faded ones, though the chief couplings are given whole. In the model, parallel spins lie 33 meV per spin above this order, with the structure held.", "In the model this order is stable against every small turn, so no spiral, canting or other order lies lower.", "The response is on a k-mesh of 64 points, with a smearing of 0.05 eV.", "For Cr, Mn, Fe and Ni, r²SCAN's couplings are usually too strong (judging by Alaei et al., arXiv:2504.15764). Classical spins order too low, which partly hides that in the temperature."]}, "run_times": {"this_property": ["r²SCAN single point (28 atoms, 54 k-points, spin-polarised, light settings): 8 s on 16 vCPUs (Intel Xeon).", "r²SCAN single point with exchange couplings (28 atoms, 64 k-points, spin-polarised): 2.9 min on 16 vCPUs (Intel Xeon).", "UppASD, classical Heisenberg Monte Carlo temperature scan with the model's ground state and spin waves (4 spins and 284 couplings per cell, supercells of some thousands of spins): 1.8 min on 2 vCPUs (Intel Xeon).", "Together these used 51 vCPU-minutes."]}}